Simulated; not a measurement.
{"formula": "AgB3O5", "space_group": "Pna2_1", "property": "quasiparticle band gap", "method": {"name": "G₀W₀ from r²SCAN with the DFT code's correction for the incomplete basis, without phonons or spin–orbit coupling, but for the values that name the coupling", "program": "The DFT code, with the basis correction from", "known_error": "In our tests on 29 compounds of Ag, G₀W₀ from r²SCAN with the basis correction and the self-energy's diagonal alone missed 16 measured band gaps by 0.2 eV on average (by 7% in the median) and by 0.4 at worst, and was too wide in 4 and too narrow in 12. It lay from 0.27 eV below to 0.70 eV above the 13 measured optical gaps, which excitons can lower, and differed from them by 9% in the median. Spin–orbit coupling was included in those tests."}, "notes": ["For the gap with spin–orbit coupling, each band edge is moved as the coupling moves it in r²SCAN.", "Excitons absorb light below this gap: by some tens of meV in a covalent semiconductor, by up to several tenths of an eV in an oxide, and by 1 to 4 eV where molecular ions or separate groups, such as NO₂⁻ or VO₄³⁻, hold them.", "Coordinates of k are in the reciprocal axes of the conventional cell."], "structure": {"cell": {"a": 10.349, "b": 8.317, "c": 3.874}, "sites": [["Ag", "4a", 0.0776, 0.0877, 0], ["B", "4a", 0.028, 0.3981, 0.4226], ["B", "4a", 0.1636, 0.7447, 0.1554], ["B", "4a", 0.1861, 0.4584, 0.9647], ["O", "4a", 0.035, 0.7448, 0.0617], ["O", "4a", 0.0727, 0.5072, 0.7214], ["O", "4a", 0.1324, 0.3518, 0.2137], ["O", "4a", 0.2058, 0.8882, 0.2849], ["O", "4a", 0.2352, 0.6095, 0.1166]], "relaxed_in": "r²SCAN", "starting_structure": "a calculated one from the Materials Project"}, "values": {"band_gap_eV": 5.11, "gap_type": "indirect", "valence_top_at": "zone-boundary point k = (0.5, 0.5, 0.5)", "conduction_bottom_at": "Γ", "least_direct_gap_eV": 5.25, "least_direct_gap_at": "Γ", "numerical_error_eV": 0.27, "quasiparticle_weight_at_valence_top": 0.78, "quasiparticle_weight_at_conduction_bottom": 0.83, "gap_between_the_same_states_in_r²SCAN_eV": 2.71, "gap_between_the_same_states_with_bare_exchange_eV": null, "band_gap_with_spin_orbit_eV": 5.06, "valence_top_with_spin_orbit_at": "zone-boundary point k = (0, 0.5, 0.5)", "least_direct_gap_with_spin_orbit_eV": 5.21}, "ground_state": {"method": "r²SCAN", "program": "dft", "energy_above_hull_meV_per_atom": 7, "band_gap_eV": 2.71, "magnetic_order": "none"}, "notes_on_the_results": {"notes": ["On 20 k-points, with the screening and the empty bands cut off at 100 eV, G₀W₀'s gap is an unconverged 4.44 eV between the final edge states. Extrapolating the mesh, from 8 and 20 points, changes that by −0.01 eV. The DFT code's own correction for the incomplete basis, taken from two further runs on that finer mesh, one without it and one with it and with the program's own choice of bands and screening cutoff, changes it by +0.68 eV. An edge lies between the mesh's points, where the correction is interpolated. The numerical error is about ±0.27 eV, mostly from the basis. The basis's share of that error isn't measured for this crystal, but is taken as 40% of the correction, and at least 0.25 eV.", "An edge lies at a k-point that only the coarser mesh has, so the gap with bare exchange isn't given.", "The compact d levels of Ag converge very slowly with the basis in GW, so where they form a band edge, the gap rests on the DFT code's correction for that basis, and may be off by a few tenths of an eV.", "As is usual, this G₀W₀ takes only the self-energy's diagonal, and linearises the quasiparticle equation. The weights Z are from the runs without the basis correction.", "The DFT code gives the quasiparticle levels and their correction for the basis, and our own scripts extrapolate them in k-points and interpolate them onto a denser mesh of k-points.", "The remaining notes are on the crystal's structure and ground state.", "The crystal lies 7 meV per atom above another structure of this formula, one built by analogy with a form of LiB₃O₅, in space group Pna2_1 too but 11% larger in volume."]}, "run_times": {"this_property": ["G₀W₀@r²SCAN quasiparticle energies with their ground state (36 atoms, 8 k-points, 873 bands, 100 eV screening cutoff): 1.8 min on 4 vCPUs (AMD EPYC).", "G₀W₀@r²SCAN quasiparticle energies with their ground state (36 atoms, 20 k-points, 873 bands, 100 eV screening cutoff): 84 s on 16 vCPUs (AMD EPYC).", "r²SCAN single point with band energies, 2 runs (36 atoms, 36 k-points): 21 s (bands at 1 k-point) and 28 s (bands at 8 k-points) on 4 vCPUs (AMD EPYC).", "G₀W₀@r²SCAN quasiparticle energies without the basis correction, with their ground state (36 atoms, 20 k-points, 873 bands, 100 eV screening cutoff): 9.4 min on 4 vCPUs (Intel Xeon).", "G₀W₀@r²SCAN quasiparticle energies with the basis correction, with their ground state (36 atoms, 20 k-points, 567 bands, 100 eV screening cutoff): 11 min on 4 vCPUs (Intel Xeon).", "r²SCAN+SOC single point with band energies (36 atoms, 36 k-points, with a search for the band edges over many further k-points): 27 s on 16 vCPUs (AMD EPYC).", "Together these used 2.0 vCPU-hours."]}}